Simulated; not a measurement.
{"material": "amorphous Sn₆₃In₂₁Ga₁₆ oxide", "family": "amorphous oxide semiconductors", "design": {"base": "Sn", "second": "In", "second_percent": 21, "third": "Ga", "third_percent": 16, "fourth": null, "fourth_percent": 0}, "nominal_atomic_percent": {"Ga": 5.68, "In": 7.46, "O": 64.48, "Sn": 22.38}, "method": "One cell of this glass, which learned potentials quenched from the melt and DFT then relaxed. One cell's values scatter about the glass's. Springs kept the hot anions from pairing. So fast a quench leaves more disorder than a real glass has, and the composition may really crystallise or unmix. VASP then calculated the cells in r²SCAN+rVV10 at one k-point, without spin. A cell counts as relaxed if no force is over 0.15 eV/Å. A learned potential proposes how the ions follow a strain or a field, and directions in which it slides are pinned. That can leave one cell's modulus a fifth too high. The moduli are Voigt's averages, an upper bound. Neighbours are counted within 1.32 times the cation's usual distance to its three nearest anions, and their means are over the cations. The mean bond length averages each kind of bond's median. The formation energy is from the elements' crystals and molecules, whose runs had their own cutoff and k-meshes, with no correction. The electrons' responses are plain r²SCAN's. The spectrum is of independent electrons on a finer mesh, with the empty bands raised by HSE06's shift. Tauc's line is fitted where α is 30,000 to 200,000 per cm, and no gap is given where it ends well below the cells' lowest transitions. The index is at 633 nm, from ε∞ in a finite field, with that spectrum's dispersion.", "check_against_measurements": {"summary": "Against measurements on dense films and bulk glasses of oxides and oxynitrides, this method's mean error, and its root-mean-square error in a change, were: density 1% low and 5% (45 cases); Young's modulus 18% low and 21% (29 cases); index 1% high and 3% (34 cases); dielectric constant κ 3% low and 37% (76 cases); Tauc gap 13% low and 23% (31 cases, and 1 with no value). Over amorphous materials of all sorts, they were 1% high and 2% for 50 bond lengths, and 1% high and 13% for 53 coordination numbers. No formation energy or thermal conductivity was compared.", "properties": {"density": {"bar": "met", "least_change_taken_as_resolved": "12%"}, "Young's modulus": {"bar": "missed, with an error in a change of 21% (23% among films), against a bar of 11% and 64% for predicting no change", "least_change_taken_as_resolved": "26%"}, "refractive index": {"bar": "missed, with an error in a change of 4.1% among films, against a bar of 3.5% and 19% for predicting no change", "least_change_taken_as_resolved": "7%"}, "dielectric constant κ": {"bar": "missed, with an error in a change of 37% (45% among films), against a bar of 15% and 90% for predicting no change", "least_change_taken_as_resolved": "57%"}, "mean bond length": {"bar": "missed, with an error in a change of 2.7% among films, against a bar of 2% and 22% for predicting no change", "least_change_taken_as_resolved": "4%"}, "mean coordination number": {"bar": "missed, with an error in a change of 13% (15% among films), against a bar of 10% and 69% for predicting no change", "least_change_taken_as_resolved": "17%"}}}, "atoms_in_the_cell": {"Ga": 6, "In": 8, "O": 65, "Sn": 22}, "density_g_per_cm3": 6.489, "youngs_modulus_gpa": 124.82, "mean_coordination": 5.917, "mean_bond_length_angstrom": 2.073, "formation_energy_ev_per_atom": -1.778, "bulk_modulus_gpa": 109.749, "shear_modulus_gpa": 47.625, "failures": [], "structure_from_the_learned_potential": {"cubic_cell_side_angstrom": 10.86, "positions_angstrom": {"Ga": [[8.463, 10.413, 5.261], [10.447, 5.025, 8.237], [9.095, 6.488, 0.816], [10.444, 7.973, 9.099], [9.582, 3.192, 10.481], [4.102, 1.014, 2.159]], "In": [[1.291, 5.045, 10.728], [5.375, 2.459, 4.476], [7.481, 9.699, 7.963], [7.494, 2.725, 7.778], [6.838, 8.614, 0.11], [1.82, 1.921, 0.06], [7.71, 5.924, 9.0], [2.657, 7.762, 3.608]], "O": [[2.299, 0.017, 7.006], [4.579, 8.116, 4.423], [2.407, 0.596, 1.792], [9.407, 2.854, 6.348], [6.607, 6.468, 5.476], [8.16, 0.269, 0.936], [0.24, 0.392, 8.945], [7.494, 1.349, 4.358], [2.022, 3.632, 1.316], [8.741, 1.529, 9.32], [10.618, 1.751, 0.372], [8.892, 10.3, 3.43], [0.284, 3.738, 9.428], [8.745, 4.104, 8.806], [3.22, 5.558, 10.081], [6.519, 10.34, 9.745], [8.682, 8.314, 1.034], [5.096, 4.447, 0.44], [10.15, 3.076, 3.714], [2.954, 8.319, 8.391], [9.346, 5.147, 4.859], [9.231, 6.343, 7.461], [5.732, 6.319, 2.288], [3.961, 3.739, 7.31], [2.255, 2.782, 4.923], [6.281, 9.094, 2.099], [5.733, 0.983, 1.283], [9.589, 6.559, 9.907], [4.198, 2.738, 2.732], [10.84, 10.035, 1.365], [7.269, 6.134, 0.148], [3.018, 2.501, 9.304], [8.423, 5.475, 2.32], [6.68, 9.688, 4.694], [4.041, 6.486, 7.135], [1.138, 4.964, 3.961], [10.418, 0.021, 5.741], [2.667, 10.789, 10.25], [5.065, 0.386, 3.598], [4.391, 4.467, 4.64], [0.915, 8.805, 10.167], [4.59, 1.224, 6.05], [3.001, 5.925, 2.419], [6.723, 3.526, 5.992], [0.82, 5.08, 6.769], [5.939, 5.028, 8.283], [4.936, 7.771, 10.437], [5.359, 9.446, 7.147], [3.07, 8.292, 1.609], [10.648, 6.888, 2.037], [0.882, 6.388, 8.904], [2.808, 9.977, 4.56], [10.296, 4.635, 0.843], [5.934, 2.389, 9.145], [1.896, 7.614, 5.547], [8.621, 8.822, 6.342], [0.606, 8.82, 3.778], [9.17, 9.385, 9.343], [0.566, 8.683, 7.482], [8.13, 0.601, 6.95], [8.413, 7.647, 3.826], [6.813, 3.584, 3.263], [7.802, 3.103, 0.446], [6.845, 7.795, 8.656], [0.906, 2.349, 7.042]], "Sn": [[4.474, 3.906, 9.357], [1.127, 9.6, 5.583], [4.213, 6.398, 0.866], [8.591, 6.89, 5.688], [4.867, 7.911, 8.369], [6.911, 1.328, 10.564], [4.691, 10.065, 5.302], [2.915, 2.039, 6.885], [1.988, 6.785, 7.301], [9.838, 8.716, 2.642], [1.902, 9.676, 0.907], [5.259, 5.085, 6.299], [7.016, 0.02, 2.755], [1.798, 9.928, 8.686], [10.131, 1.172, 7.389], [8.305, 3.239, 4.572], [0.466, 3.606, 5.439], [6.82, 4.594, 1.511], [6.356, 7.735, 3.643], [9.812, 10.85, 10.625], [10.298, 5.024, 2.875], [2.833, 4.06, 3.23]]}}, "structure_relaxed_by_dft": {"cubic_cell_side_angstrom": 10.848, "positions_angstrom": {"Ga": [[8.457, 10.419, 5.255], [10.451, 4.992, 8.218], [9.085, 6.478, 0.81], [10.42, 7.975, 9.072], [9.571, 3.18, 10.472], [4.085, 1.014, 2.153]], "In": [[1.282, 5.068, 10.72], [5.36, 2.464, 4.469], [7.461, 9.694, 7.943], [7.477, 2.73, 7.766], [6.834, 8.619, 0.117], [1.797, 1.936, 0.029], [7.712, 5.918, 8.975], [2.63, 7.729, 3.611]], "O": [[2.308, 0.01, 7.008], [4.556, 8.108, 4.413], [2.38, 0.617, 1.785], [9.404, 2.86, 6.337], [6.609, 6.466, 5.475], [8.139, 0.254, 0.929], [0.248, 0.386, 8.953], [7.506, 1.347, 4.357], [2.006, 3.636, 1.304], [8.739, 1.524, 9.304], [10.594, 1.738, 0.395], [8.88, 10.289, 3.42], [0.317, 3.706, 9.43], [8.753, 4.094, 8.79], [3.225, 5.55, 10.042], [6.49, 10.331, 9.725], [8.678, 8.31, 1.028], [5.087, 4.436, 0.431], [10.142, 3.069, 3.698], [2.943, 8.292, 8.413], [9.337, 5.148, 4.849], [9.247, 6.341, 7.443], [5.729, 6.316, 2.28], [3.942, 3.76, 7.29], [2.26, 2.767, 4.91], [6.276, 9.093, 2.102], [5.721, 0.983, 1.276], [9.578, 6.554, 9.887], [4.201, 2.75, 2.706], [10.832, 10.017, 1.389], [7.263, 6.111, 0.136], [3.035, 2.471, 9.267], [8.411, 5.464, 2.328], [6.664, 9.678, 4.703], [4.064, 6.482, 7.143], [1.138, 4.963, 3.953], [10.416, 0.038, 5.754], [2.684, 10.772, 10.238], [5.055, 0.391, 3.596], [4.385, 4.486, 4.62], [0.895, 8.805, 10.169], [4.58, 1.232, 6.048], [2.995, 5.912, 2.399], [6.72, 3.534, 5.976], [0.843, 5.063, 6.75], [5.96, 4.992, 8.262], [4.931, 7.772, 10.433], [5.328, 9.454, 7.144], [3.058, 8.288, 1.616], [10.655, 6.876, 2.031], [0.888, 6.366, 8.904], [2.782, 9.992, 4.543], [10.267, 4.631, 0.83], [5.922, 2.383, 9.131], [1.947, 7.619, 5.58], [8.621, 8.818, 6.334], [0.557, 8.747, 3.842], [9.139, 9.385, 9.333], [0.553, 8.679, 7.478], [8.111, 0.611, 6.945], [8.402, 7.638, 3.815], [6.809, 3.567, 3.248], [7.785, 3.09, 0.44], [6.841, 7.786, 8.635], [0.908, 2.347, 7.043]], "Sn": [[4.472, 3.903, 9.333], [1.127, 9.593, 5.596], [4.214, 6.386, 0.859], [8.591, 6.891, 5.676], [4.863, 7.923, 8.371], [6.893, 1.321, 10.547], [4.669, 10.059, 5.291], [2.915, 2.037, 6.91], [2.013, 6.747, 7.312], [9.822, 8.7, 2.643], [1.904, 9.676, 0.912], [5.26, 5.082, 6.284], [7.007, 0.03, 2.756], [1.8, 9.91, 8.685], [10.114, 1.18, 7.405], [8.299, 3.239, 4.563], [0.471, 3.587, 5.422], [6.809, 4.588, 1.505], [6.34, 7.732, 3.647], [9.802, 10.822, 10.631], [10.289, 5.016, 2.864], [2.829, 4.051, 3.222]]}}, "run_times": ["melt and quench on the learned potential PET-MAD-S 1.6 (with VASP's single points, to correct its pressure), 6 runs (96 to 104 atoms): 1,959 to 4,893 s each on 16 vCPUs (AMD EPYC, Intel Xeon).", "r²SCAN+rVV10 relaxation in VASP, 6 runs (96 to 104 atoms): 1,936 to 7,411 s each on 16 vCPUs (AMD EPYC).", "r²SCAN response to a field in VASP, 4 runs (96 to 104 atoms): 1,602 to 2,718 s each on 16 vCPUs (AMD EPYC, Intel Xeon).", "r²SCAN+rVV10 force constants in VASP, 4 runs (96 to 104 atoms): 1,198 to 1,852 s each on 16 vCPUs (AMD EPYC, Intel Xeon).", "r²SCAN+rVV10 elastic constants in VASP, 6 runs (96 to 104 atoms): 1,962 to 3,749 s each on 16 vCPUs (AMD EPYC, Intel Xeon).", "HSE06 levels in VASP, 4 runs (96 to 104 atoms): 289 to 380 s each on 16 vCPUs (AMD EPYC, Intel Xeon).", "r²SCAN optical spectrum in VASP, 4 runs (96 to 104 atoms): 1,448 to 2,038 s each on 16 vCPUs (AMD EPYC)."]}